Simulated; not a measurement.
{"formula": "K2TbTmO4", "space_group": "P2/m", "property": "band gap", "method": {"name": "HSE06, without phonons or spin–orbit coupling", "program": "our DFT code", "known_error": "In our tests on crystals other than halides to which it gave 4 to 6 eV, HSE06 missed 14 measured band gaps by 0.4 eV on average, nearly always too narrow, and 28 edges of absorption by as much, either way."}, "notes": ["Real 4f levels can lie within the gap, and absorb light below it.", "Coordinates of k are in the reciprocal axes of the conventional cell.", "The remaining notes are on the crystal's structure and ground state.", "Tb and Tm are calculated as trivalent, with their 4f electrons held in the core, so those moments and levels are left out. Their PAW files are pslibrary's, regenerated with an added f projector that was set by agreement with VASP."], "structure": {"cell": {"a": 5.945, "b": 3.431, "c": 6.497, "beta": 107.75}, "sites": [["K", "1a", 0, 0, 0], ["K", "1e", 0.5, 0.5, 0], ["Tb", "1f", 0, 0.5, 0.5], ["Tm", "1g", 0.5, 0, 0.5], ["O", "2m", 0.2342, 0, 0.6861], ["O", "2n", 0.277, 0.5, 0.3154]], "relaxed_in": "r²SCAN", "starting_structure": "a calculated one from the Alexandria database"}, "values": {"band_gap_eV": 5.52, "gap_type": "indirect, but nearly direct", "valence_top_at": "Γ", "conduction_bottom_at": "zone-boundary point k = (0.5, 0.5, −0.5)", "least_direct_gap_eV": 5.55, "least_direct_gap_at": "Γ"}, "ground_state": {"method": "r²SCAN", "program": "our DFT code", "energy_above_hull_meV_per_atom": 4, "band_gap_eV": 4.47, "magnetic_order_without_4f_moments": "none"}, "notes_on_the_results": {"notes": ["The remaining notes are on the crystal's structure and ground state.", "Tb's filled 4f level can really lie above the anions' bands, and narrow the gap greatly. Tb₂O₃'s measured optical gap is 3.8 eV (quoted by Gillen et al., arXiv:1208.0503), while in our test HSE06 gave 5.1 with Tb's 4f shell frozen. Tm's empty 4f level may really lie below the conduction band, and narrow the gap."]}, "run_times": {"this_property": ["Our DFT code, HSE06 single point with band energies (8 atoms, 48 k-points, bands at 5 k-points): 42 s on 16 vCPUs (Intel Xeon)."]}}